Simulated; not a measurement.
{"formula": "LaSiP3", "space_group": "P2_1/c", "property": "surface energy and band edges", "of": {"face": "(0 0 1)", "termination": "P, with Si at 0.61 Å beneath it as cut"}, "method": {"name": "r²SCAN on a slab, with HSE06 for the band edges that are marked so", "program": "dft", "known_error": "In our tests on ten faces, ionisation energies were on average 0.4 eV off in HSE06 and 0.8 in r²SCAN, and up to 1.1 and 1.7 too low (MgO), and seven faces' affinities 0.3 and 0.4 eV off on average, and up to 0.9 and 1.2; the surface energy is untested."}, "notes": ["The cut isn't flat, but goes round some atoms.", "The cut breaks 10.7 La–P (3.02 to 3.69 Å) and 3.6 Si–P (2.23 Å) bonds per nm², for the two new faces together.", "The slab is bare and stoichiometric. A learned potential (PET-OMat) chose its cut and starting positions, from which r²SCAN relaxed it, with its middle held. A reconstruction may have been missed."], "structure": {"cell": {"a": 4.359, "b": 12.88, "c": 7.904, "beta": 93.62}, "sites": [["La", "4e", 0.1724, 0.1876, 0.0402], ["Si", "4e", 0.4724, 0.5542, 0.82], ["P", "4e", 0.1601, 0.058, 0.4555], ["P", "4e", 0.3213, 0.7099, 0.7429], ["P", "4e", 0.3321, 0.526, 0.3986]], "relaxed_in": "r²SCAN", "starting_structure": "a calculated one from the Open Quantum Materials Database", "slab": {"atoms": 60, "thickness_A": 23.7, "surface_cell": {"a": 4.36, "b": 12.88, "gamma": 90.0}}}, "values": {"surface_energy_J_per_m2": 0.97, "ionisation_energy_eV": 5.03, "electron_affinity_eV": 4.06, "ionisation_energy_hse06_eV": 5.26, "electron_affinity_hse06_eV": 3.99, "gap_at_face_eV": 0.96, "tensile_surface_stress_averaged_over_directions_N_per_m": 0.4, "outer_atoms_move_out_from_slab_middle_A": {"P": 0.09}}, "ground_state": {"method": "r²SCAN", "program": "dft", "energy_above_hull_meV_per_atom": 5, "magnetic_order": "none"}, "notes_on_the_results": {"notes": ["The remaining notes are on the crystal's structure and ground state.", "The crystal lies 5 meV per atom above another structure of this formula, one from the Materials Project in space group Pna2_1.", "At its size, the gap in r²SCAN is typically 20 to 40% too narrow, by our tests, and can be under half the real one."]}, "run_times": {"this_property": ["The learned potential PET-OMat, first guess at the structure, which DFT may not use (20 atoms): 10 s on 4 vCPUs (AMD EPYC).", "The learned potential PET-OMat, screening and relaxations of candidate slabs, 3 runs (at most 128 atoms): from 39 s (1 face) to 20 min (14 faces) on 16 vCPUs, summing to 22 min.", "r²SCAN relaxation in a fixed cell, 9 runs (cell with vacuum): from 25 s (20 atoms, 18 k-points, 6 steps) to 3.1 min (120 atoms, 4 k-points, 8 steps) on 16 vCPUs (AMD EPYC), summing to 14 min.", "r²SCAN single point, 15 runs: from 10 s (20 atoms, 84 k-points) to 3.5 min (120 atoms, 9 k-points, cell with vacuum) on 16 vCPUs (AMD EPYC), summing to 13 min.", "r²SCAN single point (20 atoms, 12 k-points, cell with vacuum): 36 s on 4 vCPUs (AMD EPYC).", "HSE06 single point with band energies (20 atoms, 54 k-points, bands at 5 k-points): 36 s on 32 vCPUs (AMD EPYC).", "r²SCAN single point with band energies, 2 runs (20 atoms, bands at 1 k-point): 25 s (48 k-points) and 26 s (54 k-points) on 4 vCPUs (AMD EPYC).", "r²SCAN single point with band energies, 3 runs (cell with vacuum): from 80 s (40 atoms, 28 k-points, bands at 35 k-points) to 5.8 min (120 atoms, 9 k-points, bands at 12 k-points) on 16 vCPUs (AMD EPYC), summing to 9.1 min.", "HSE06 single point (80 atoms, 4 k-points, cell with vacuum): 3.5 h on 32 vCPUs (AMD EPYC).", "HSE06 single point, 2 runs (cell with vacuum): 7.7 min (20 atoms, 12 k-points) and 73 min (40 atoms, 8 k-points) on 16 vCPUs (AMD EPYC).", "HSE06 single point, unfinished (80 atoms, 4 k-points, cell with vacuum): 5.0 h on 32 vCPUs (AMD EPYC).", "Together these used 308 vCPU-hours.", "These runs were for 4 cuts of its faces together."]}}